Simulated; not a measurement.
{"formula": "Sn", "space_group": "I4_1/amd", "property": "dilute substitutional solute", "of": {"solute": "Ba"}, "method": {"name": "r²SCAN supercell, relaxed in a fixed cell and corrected for its strain", "program": "dft", "known_error": "In pure non-magnetic metals, plain r²SCAN missed 22 measured heats of solution by 0.13 eV on average and up to 0.5, 32 changes of volume by 0.6 Å³ and up to 3.8, with transition metals' the worst, and 18 bindings with a vacancy by 0.07 eV and up to 0.2, and all three heats at saturation were 0.3 to 0.7 eV too high."}, "notes": ["One atom of Ba took the place of one of Sn in a supercell of 48 atoms that repeats every 11.8 Å, and the atoms were relaxed in the fixed cell.", "No site between the atoms was calculated. Each relaxation kept its starting symmetry, so a lower form with less would have been missed. Zero-point motion and the entropy of vibrations are left out.", "The values leave out spin–orbit coupling.", "The remaining notes are on the crystal's structure and ground state.", "A real form can lie above another if it is made at high pressure or temperature. DFT can also misrank two forms, as r²SCAN puts rutile above anatase, and hcp Co above bcc.", "r²SCAN puts grey tin, the reference for Sn, about 0.1 eV per atom too far below white tin, the metal (against the real difference in Mehl et al., arXiv:2010.07168). So a metal's formation energy can be about 0.1 eV too high for each Sn atom, as our fit to measured intermetallics also finds, with a wide scatter. That changes its energy above the hull only where elemental Sn is a competing phase."], "caution": "Some of these results are doubtful; see the notes after them.", "values": {"replaces": "Sn", "heat_of_solution_from_its_element_eV": -1.3, "the_same_with_the_replaced_atom_put_in_its_reference_form_eV": -1.42, "heat_of_solution_at_saturation_eV": null, "change_of_volume_Å3_per_solute_atom": 30.2, "strongest_binding_with_a_neighbouring_vacancy_eV": 0.9}, "structure": {"origin_choice": 2, "cell": {"a": 5.881, "c": 3.19}, "sites": [["Sn", "4a", 0, 0.75, 0.125]], "relaxed_in": "r²SCAN", "starting_structure": "a measured one from the Crystallography Open Database"}, "ground_state": {"method": "r²SCAN", "program": "dft", "energy_above_hull_meV_per_atom": 126, "magnetic_order": "none"}, "notes_on_the_results": {"notes": ["Its heat of solution is −1.42 eV, counted from bcc Ba (space group Im-3m). At saturation the heat is 0.66 eV, with a chemical potential, counted from the element at 0 K, of −2.09 eV for Ba, in equilibrium with solid BaSn₂ from the Materials Project. The higher that is, the less dissolves. The heats in these notes put the replaced atom in its element's reference form, which by this method lies 126 meV per atom below the host. That lowers them by as much, or by more where a compound sets one. The heat at saturation isn't settled for this form of the host, and is only for information.", "Relaxing moves the nearest atoms: 6 Sn by 0.29 to 0.44 Å outwards. By the cell's stress and the host's bulk modulus, each atom of Ba would swell the crystal by 30.2 Å³, or 109% of a mean atom's volume. For the fixed cell's strain, 0.08 eV has been taken off its energy there. For so large a misfit, larger cells changed the heats by up to 0.2 eV in our tests. No moment was put on the solute.", "Its binding energy with a vacancy of Sn at 3.05 Å is 0.90 eV, so they attract. There the Ba moves 1.39 Å towards the empty site, which is 46% of the way. With other neighbours it is 0.30 eV for Sn at 3.19 Å. Each is counted from the solute and the vacancy in cells of their own, with every cell corrected for its strain.", "The remaining notes are on the crystal's structure and ground state.", "Another structure of this formula, a measured one (COD 9008568) in space group Fd-3m, lies 126 meV per atom below the crystal."]}, "run_times": {"this_property": ["Choice of a supercell: 3 s on 16 vCPUs (Intel Xeon).", "r²SCAN single point, 3 runs (2 atoms, 3,000 k-points): 8 s each on 4 vCPUs (AMD EPYC), summing to 24 s.", "r²SCAN single point, 4 runs (5×5×5 k-mesh): from 88 s (48 atoms) to 2.9 min (47 atoms) on 16 vCPUs (AMD EPYC), summing to 8.4 min.", "r²SCAN relaxation in a fixed cell, 8 runs (16 k-points): from 32 s (48 atoms, 5 steps) to 90 s (47 atoms, 9 steps) on 16 vCPUs (AMD EPYC), summing to 6.6 min.", "Together these used 4.1 vCPU-hours.", "Its runs, timed or not, include those on the perfect crystal, but not any shared ones behind its elements' energies and its competing phases."]}}